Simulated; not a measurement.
{"formula": "Cs3Sr(AsO4)2", "space_group": "C2/m", "property": "band gap", "method": {"name": "HSE06, without phonons or spin–orbit coupling", "program": "dft", "known_error": "We have no test on such magnets, and in our tests on 44 magnetic insulators of 3d metals HSE06 missed the measured gap by 0.7 eV on average."}, "notes": ["The least direct gap is taken within one spin.", "Coordinates of k are in the reciprocal axes of the conventional cell.", "The remaining notes are on the crystal's structure and ground state.", "r²SCAN can choose the wrong magnetic order, or give one to a crystal that really has none."], "caution": "The crystal's structure or ground state is in some doubt; see the notes after the results.", "values": {"band_gap_eV": 2.17, "gap_type": "indirect, but nearly direct", "valence_top_at": "Γ", "conduction_bottom_at": "zone-boundary point k = (1, 0, −0.5)", "least_direct_gap_eV": 2.2, "least_direct_gap_at": "zone-boundary point k = (1, 0, −0.5)", "sizes_of_the_largest_moments_within_atomic_spheres_μB": {"O": 0.4}}, "structure": {"cell": {"a": 10.924, "b": 6.268, "c": 8.136, "beta": 98.79}, "sites": [["Cs", "2a", 0, 0, 0], ["Cs", "4i", 0.32, 0, 0.2985], ["Sr", "2c", 0, 0, 0.5], ["As", "4i", 0.3576, 0, 0.747], ["O", "4i", 0.2014, 0, 0.7023], ["O", "4i", 0.3897, 0, 0.9614], ["O", "8j", 0.0826, 0.2788, 0.3287]], "relaxed_in": "r²SCAN", "starting_structure": "a calculated one from the Alexandria database"}, "ground_state": {"method": "r²SCAN", "program": "dft", "energy_above_hull_meV_per_atom": 55, "band_gap_eV": 1.19, "magnetic_order": "ferromagnetic", "kind_of_order_is_decided_in_this_method": false}, "notes_on_the_results": {"notes": ["Both edges belong to the minority spin.", "The remaining notes are on the crystal's structure and ground state.", "The crystal's relaxation began in space group P-3m1 with 14 atoms in the primitive cell, and didn't keep that symmetry.", "The magnetic order is undecided, since the lowest states are too close to rank with confidence.", "The gap depends on the order: in r²SCAN and on the same k-points, another state, with opposed spins and no net moment, has a gap that is 0.11 eV wider."]}, "run_times": {"this_property": ["HSE06 single point with band energies (14 atoms, 30 k-points, bands at 6 k-points, spin-polarised): 33 s on 16 vCPUs (AMD EPYC)."]}}